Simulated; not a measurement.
{"formula": "InAlAs2", "space_group": "R3m", "property": "point defect", "of": {"defect": "Ce on In's site"}, "method": {"name": "r²SCAN+rVV10 supercell at one k-point, searched from several starting structures in PBEsol, corrected for its size, and set against HSE06's band edges", "program": "VASP 6.6.1, with our DFT code for the band edges and the permittivity, our DFT code for the search for higher spins, and pydefect 0.10.1 for the correction", "known_error": "Levels of a 4f shell weren't checked against measurement, but in r²SCAN Eu's lay 1.1 and 2.9 eV nearer the valence band, in two crystals, than an empirical model of spectra puts them; formation energies were 0.5 eV off for Schottky and Frenkel pairs, nearly all in halides, and a like calculation of neutral oxygen vacancies was 0.8 eV off."}, "notes": ["Charges from +1 to −3 were calculated, in a supercell of 48 atoms whose images lie 11.0 Å apart. There, at one mean-value k-point, away from Γ, VASP relaxed 22 defect structures with PBEsol, and then, with r²SCAN+rVV10, the best at each charge that the defect held. A relaxation stops, often at its first step in the second functional, once it is predicted to gain under 4 meV more in the first or 8 meV in the second, and that gain is counted. One that runs out of steps may have up to 50 meV left. The size correction (after Kumagai and Oba) uses a static permittivity of 12.2.", "Where Ce has a partly filled d or f shell, its levels are less sure, since r²SCAN misplaces such a shell. Spin–orbit coupling is left out, though it is strong in the f shell of Ce."], "caution": "Some of these results are doubtful; see the notes after them.", "structure": {"cell": {"a": 4.149, "c": 20.368}, "sites": [["In", "3a", 0, 0, 0], ["Al", "3a", 0, 0, 0.4989], ["As", "3a", 0, 0, 0.1293], ["As", "3a", 0, 0, 0.6186]], "relaxed_in": "r²SCAN+rVV10", "starting_structure": "a guess, made by putting other elements into another crystal's structure, and relaxing or resizing it with learned potentials"}, "values": {"host_band_gap_eV": 1.38, "stable_charges": [1, 0], "transition_levels": [{"charges": "+1/0", "above_valence_band_eV": 0.07, "below_conduction_band_eV": 1.32}], "formation_energy_with_fermi_level_at_valence_band_top_eV": {"+1": 2.4, "0": 2.47, "-1": 4.3, "-2": 6.2}, "formation_energy_with_fermi_level_in_mid_gap_eV": 2.47, "growth_for_these_energies": {"favours_the_defect": "most", "chemical_potentials_from_elements_at_0_K_eV": {"Ce": -2.71, "In": 0.0}, "in_equilibrium_with": ["the phases into which the crystal would decompose, in its place", "solid AlAs from the Materials Project", "solid CeAs from the Materials Project"]}, "unpaired_electrons": {"+1": null, "0": 1}}, "ground_state": {"method": "r²SCAN+rVV10", "program": "our DFT code", "energy_above_hull_meV_per_atom": 25, "magnetic_order": "none"}, "notes_on_the_results": {"notes": ["Aligned by the mean electrostatic potential, HSE06's valence-band top lies 0.18 eV below r²SCAN+rVV10's, and its conduction-band bottom 0.11 eV above r²SCAN+rVV10's, whose gap is 1.09 eV with the supercell's settings. Unless it is said below, a deep level stays put while those edges move, so its depth changes by that edge's shift.", "No negative state was found to be stable in the gap (though the crossing (0/−1) lies only 0.45 eV inside the conduction band).", "At a charge of +1, it has 4 As at 2.69 to 2.82 Å, where In had 4 As at 2.59 to 2.63 Å, and lies 0.7 Å off the site. At a charge of 0, with one unpaired electron and 96% of the atoms' spin on one Ce, it has 4 As at 2.77 to 2.83 Å, where In had 4 As at 2.59 to 2.63 Å, and lies 0.4 Å off the site.", "These energies put the crystal 24 meV per atom above its competing phases of other formulas, which is within the functional's error, so it is taken as level with them, which narrows the chemical potentials' range or fixes them.", "Where a closed shell's last filled and first empty orbitals lay close in energy and were at least partly localised, our DFT code relaxed it in r²SCAN+rVV10 both without spin and as a triplet. For the charge of +1, where they lay 0.38 eV apart, the triplet lies 0.21 eV higher than the closed shell once the spread carriers have moved with the band edges (0.03 eV higher before). So the spin at +1 is unsure in r²SCAN+rVV10. No state with opposed spins and no net moment was sought.", "With the Fermi level at the valence-band top, the formation energy is 8.86 eV at a charge of −3. By these runs that charge is never stable, and in a larger cell the defect may not keep it.", "The level (+1/0) lies inside r²SCAN's own valence band, and would leave the gap if it moved with that edge to HSE06's. The level (+1/0) lies so near the valence-band top that the charge +1 may not be stable. Only the nearest neighbours are listed, so longer bonds may be left out.", "The remaining notes are on the crystal's structure and ground state.", "The crystal lies 25 meV per atom above another structure of this formula, one from Alexandria in space group I-42d.", "At its size, the gap in r²SCAN+rVV10 is typically 20 to 40% too narrow, by our tests, and can be under half the real one."]}, "run_times": {"this_property": ["Our DFT code, r²SCAN single point, 2 runs (4 atoms): 5 s (108 k-points) and 5 s (392 k-points) on 4 vCPUs (AMD EPYC).", "Our DFT code, r²SCAN single point with band energies, 3 runs (4 atoms): from 5 s (108 k-points, bands at 68 k-points) to 6 s (196 k-points, bands at 4 k-points) on 4 vCPUs (AMD EPYC), summing to 17 s.", "Our DFT code, HSE06 single point with band energies (4 atoms, 196 k-points, bands at 1 k-point): 26 s on 16 vCPUs (AMD EPYC).", "Our DFT code, r²SCAN DFPT Γ-point phonons, permittivity and Born charges with their ground state (4 atoms, 256 k-points, 1,372-point k-mesh for the density and further k-points of its own for the field's response): 38 s on 16 vCPUs (AMD EPYC).", "pydefect, finite-size charge corrections, 24 runs: 2 to 3 s each on 4 vCPUs, summing to 54 s.", "Our DFT code, r²SCAN+rVV10 relaxation of a supercell's atoms, to compare its spins, 2 runs (48 atoms, 1 k-point): 1.9 min (2 steps) and 11 min (spin-polarised, 3 steps) on 4 vCPUs (Intel Xeon).", "Its runs, timed or not, include those on the perfect crystal, and any on an element, but not those behind its hull of competing phases."]}}